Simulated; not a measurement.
{"formula": "Na2HfTe3O12", "space_group": "R-3m", "property": "spin–orbit splittings at the band edges", "method": {"name": "r²SCAN with spin–orbit coupling", "program": "dft", "known_error": "In our tests on 11 semiconductors with no atom heavier than tellurium, r²SCAN's split-off energies were typically 5% under the measured ones (in Carrier and Wei, arXiv:cond-mat/0403409), while its gaps are usually too narrow, and its spin splittings have had only one test against measurement (Sakano et al., arXiv:1205.3005)."}, "notes": ["The bands, and so the gap, were made self-consistent with spin–orbit coupling, with no atom moved.", "The crystal has an inversion, which with time reversal keeps every level twofold, so no band's spins are split.", "Coordinates of k are in the reciprocal axes of the conventional cell.", "The remaining notes are on the crystal's structure and ground state.", "The gap in r²SCAN is typically 20 to 30% too narrow, by our tests."], "structure": {"cell": {"a": 7.215, "c": 18.122}, "sites": [["Na", "6c", 0, 0, 0.3083], ["Hf", "3a", 0, 0, 0], ["Te", "9d", 0.5, 0, 0.5], ["O", "18h", 0.1281, 0.8719, 0.1909], ["O", "18h", 0.1351, 0.8649, 0.9346]], "relaxed_in": "r²SCAN", "starting_structure": "a calculated one from the Alexandria database"}, "values": {"r²SCAN_gap_without_the_coupling_eV": 2.43, "r²SCAN_gap_with_the_coupling_eV": 2.44, "valence_top_at": "near k = (0.2, 0.01, 1.42)", "conduction_bottom_at": "Γ", "valence_spin_splitting_meV": 0, "valence_spin_splitting_coefficient_α_eV_Å": 0, "conduction_spin_splitting_meV": 0, "conduction_spin_splitting_coefficient_α_eV_Å": 0}, "ground_state": {"method": "r²SCAN", "program": "dft", "energy_above_hull_meV_per_atom": 29, "magnetic_order": "none"}, "notes_on_the_results": {"notes": ["Without the coupling, neither edge is a threefold level that lies clear of the other bands, so no split-off energy is given."]}, "run_times": {"this_property": ["r²SCAN+SOC single point with band energies (18 atoms, 50 k-points, with a search for the band edges over many further k-points): 30 s on 16 vCPUs (Intel Xeon)."]}}